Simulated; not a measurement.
{"formula": "YPtSb", "space_group": "F-43m", "property": "relaxed structure and ground state", "method": {"name": "PBE", "program": "VASP 6.6.1", "in_general": "The crystal is relaxed with density functional theory in VASP, a plane-wave PAW code, using PBE, a GGA functional, with spin. DFT starts from a learned potential's guess (PET-MAD or PET-OMat) where that lies near the starting structure, and from the starting structure too where the guess goes far. A few collinear magnetic orders are tried wherever a moment survives, and the relaxation keeps the starting symmetry unless such an order lowers it. All this is at 0 K, for perfectly ordered crystals, without zero-point energy, spin–orbit coupling, a Hubbard U or long-range dispersion forces. VASP gives the energies, forces and stresses, and our own optimiser moves the atoms and the cell, with the stress corrected for the finite cutoff."}, "structure": {"cell": {"a": 6.62}, "sites": [["Y", "4a", 0, 0, 0], ["Pt", "4c", 0.25, 0.25, 0.25], ["Sb", "4b", 0.5, 0.5, 0.5]], "relaxed_in": "PBE", "starting_structure": "a measured one from the Crystallography Open Database", "before_relaxation": {"space_group": "F-43m", "cell": {"a": 6.516}, "sites": [["Y", "4a", 0, 0, 0], ["Pt", "4c", 0.25, 0.25, 0.25], ["Sb", "4b", 0.5, 0.5, 0.5]]}}, "values": {"volume_Å3_per_atom": 24.18, "density_g_per_cm3": 9.29, "formation_energy_eV_per_atom": -1.216, "band_gap_eV": 0.08, "least_direct_gap_eV": 0.08, "magnetic_order": "none"}, "measured": ["Measured at an unlisted temperature: a = 6.516 Å (Proc. Rare Earth Res. Conf., 11th 2, 642, 1974; COD 1537831). The relaxed volume is 4.9% larger."], "notes_on_the_results": {"notes": ["Relaxed YPtSb: space group F-43m, 3 atoms in the primitive cell, 24.18 Å³ per atom, 9.29 g/cm³", "Neighbours: Y has 4 Pt at 2.87 Å and 6 Sb at 3.31 Å. Pt has 4 Sb at 2.87 Å and 4 Y at 2.87 Å. Sb has 4 Pt at 2.87 Å and 6 Y at 3.31 Å.", "Formation energy: −1.216 eV per atom, from hcp Y (space group P6_3/mmc), fcc Pt (space group Fm-3m) and rhombohedral Sb (space group R-3m).", "Magnetism: no moments. No lower state came from starting with parallel spins.", "Band gap (PBE): 0.08 eV, direct, at Γ."]}, "run_times": {"this_calculation": ["VASP, PBE single point, 3 runs (3 atoms, light settings): from 11 s (7×7×7 k-mesh) to 18 s (7×7×7 k-mesh, spin-polarised) on 16 vCPUs (AMD EPYC), summing to 45 s.", "The learned potential PET-OMat, finite-difference Hessian to precondition DFT's relaxation, 3 runs (3 atoms): 7 to 11 s each on 4 vCPUs (AMD EPYC), summing to 25 s.", "VASP, PBE relaxation, 3 runs (3 atoms, 2 steps): from 19 s (5×5×5 k-mesh) to 37 s (12×12×12 k-mesh) on 16 vCPUs, summing to 78 s.", "VASP, PBE single point with band energies (3 atoms, 9×9×9 k-mesh, bands at 72 k-points): 29 s on 16 vCPUs (AMD EPYC).", "Together these used 42 vCPU-minutes."]}}